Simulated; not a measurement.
{"film": "amorphous InGaZnO₄", "defect": "one added H", "series": "Added H atoms in amorphous InGaZnO₄, from site to site", "method": "Plane-wave PAW DFT in our DFT code, at the one k-point (¼, ¼, ¼) and at the film's own fixed lattice. r²SCAN found the structures, with the middle of a smooth cutoff at 330 eV in the searches and then at 540 eV. HSE06, DD-PBE0 and HISS are single points at those structures, at 510 eV. DD-PBE0 has 1/ε∞ = 0.276 of exact exchange, by the film's calculated ε∞, and HISS is a double range-separated hybrid. An even number of electrons was relaxed without spin, and then tested for a lower magnetic state in r²SCAN, but in the hybrids only at saddles with a narrow gap. \"HSE06, relaxed\" is no single point, but has each structure converged again in HSE06. At each charge DFT relaxed starting structures about the site, and for a full shell that stayed there a learned potential proposed more. The lowest form at the site was taken, which needn't be the lowest in the cell. Where hops were searched, it then settled, step by step, into any lower minimum that it reaches with its electrons kept, either over less than 0.2 eV or, if that minimum is no hop away, by a way no higher than its lowest hop. Values are for the settled form unless they say otherwise. H was searched throughout one sphere, of radius 3.5 Å about an O, so its forms lie at different places. At +1 it's a hydroxyl. At −1 it was searched as H⁻ on metal, and separately as a hydroxyl beside two electrons that metals trap within 4.2 Å of the H, and a level takes the lower of those in each method unless it says otherwise. That second search mostly began by drawing two metals together as the O between them made way. It had no learned potential, hops or settling, so how fast its form arises is unknown, and charge 0 wasn't started from it. A hop moves an O or H by over 1.5 Å to another site, or changes what an H is bonded to. It keeps any trapped electrons at every minimum and saddle on its way, and in r²SCAN has a barrier back of at least 0.15 eV. Its barrier is r²SCAN's highest saddle over the start, with no zero-point energy or correction for images. Where it has several, those within 0.1 eV of that one were tested too, and some lower ones, as where its prefactor is large. Its rate adds the waiting time over any of them that lengthens the wait by a quarter or more in some method. An untested one may still be the slowest. A rate is along that one way, and counts no time in any minimum but the start. A hop's end may fall further. A single hop may be undone, so these aren't the activation energies of diffusion. Climbing-image nudged elastic bands (NEBs) ran towards the likeliest neighbouring minima. A saddle was sought at each hump, and any that converged was relaxed down both sides, until saddles, or NEBs with no hump, joined the two ends, or a few rounds had run. The lowest hops found are given, with each sort of end in turn. Rates are from harmonic transition-state theory with quantum modes and no thermal expansion, times Skodje and Truhlar's tunnelling factor for a parabolic barrier. A prefactor is one saddle's rate divided by exp(−barrier/kT), so it includes the zero-point energy, which the barrier leaves out. Every method's rate has r²SCAN's prefactor, in which any other mode within 15 cm⁻¹ of zero counts as 15. The modes are the whole cell's, at the lower cutoff. Structures and charges are r²SCAN's. In, Ga and Zn count as bonded to O within 2.65, 2.35 and 2.5 Å, and to H within 2.45, 2.2 and 2.25. A bond to O is broken or made if it passes that by 0.15 Å on both sides. Coordinates are in Å from the O, the vacant site, the H or the middle of two H.", "film's_making": "The film is modelled by 8 cubic, periodic and stoichiometric cells of 168 atoms, with no surface and no hydrogen of their own. A learned potential cooled each from a melt, at 10 K/ps from 1,900 to 700 K, at no pressure. r²SCAN relaxed the cells to zero pressure, though a cube keeps a shear stress of about 1 GPa, and aged them: it put a vacancy (neutral, and +2) or a proton at each O, or a hydride beside each metal atom, relaxed, undid that and relaxed again, and kept any form that was over 0.04 eV lower with no O–O or metal–metal bond. A wider search can still find lower ones. A sputtered or ALD film isn't made so, and its structure may differ.", "known_errors": "At 34 sites r²SCAN's search was repeated with twice the effort and another seed. Of their 50 lowest barriers, 37 stayed within 0.05 eV. The rest moved by a median of 24%, and three several-fold, mostly as the defect began in another form. At the full cutoff and with opposite finite differences, 12 hops' r²SCAN prefactors moved by 0.08 of a decade (root mean square; 20%), but the harmonic approximation itself wasn't tested. Converged again in cells eight times as large, in r²SCAN at the lower cutoff, 61 barriers moved by 0.10 eV (root mean square; 12% of their mean), and most where the defect rearranges the film widely. Nine more had saddles whose filled level lay over r²SCAN's conduction edge or within 0.3 eV of it, and at least four of those ionised. Even with their electrons kept at the defect, the nine fell by 25% on average (17% in HSE06 at those structures), and two by over 75%. At the same structures, 31 r²SCAN barriers differed in VASP by 0.05 eV (root mean square; 6%). Against the RPA at the same structures, 36 barriers of defects with H were on average 12% lower in r²SCAN, and 7 to 8% in HSE06 and DD-PBE0, while HISS's scattered by 12%. For 24 of bare vacancies, the root mean square difference was 5% in HSE06 and DD-PBE0, 10% in r²SCAN and 14% in HISS. ", "lab_check": "We found no measurement of single hops in a film, or of H⁻'s, so only H⁺'s long-range diffusion was tested. For H⁺ in crystalline In₂O₃, HSE06's diffusivity at 450 °C was 6 times the measured one, within our bar of 30 times, but its activation energy was 44% (0.21 eV) too high, which misses our bar of 25%. In amorphous InGaZnO₄, HSE06's diffusivity (a geometric mean of eight cells) was off from four measured ones by a factor of 12 (from the logarithms' root mean square), within the bar of 30, being about 12 times too low at 100 °C and 19 times too high at 400. Its activation energy was 54% (0.44 eV) over the slope through those four, which misses the bar of 25%, and the other methods' were 46 to 68% over. The search was widened after the first comparison, in which HSE06 had a factor of 14 and 61%. The four are from one study, by way of a later paper's figure, of films rich in H whose ratio we took to be 1:1:1, and don't lie on one line: deuterium's slope up to 200 °C is 0.89 eV, and H's from 300 °C is 1.29. In crystalline ZnO, where we set no bar as measured slopes disagree, HSE06's diffusivity at 300 °C was about 85 times two measured ones, which traps may lower. Models of films' anneals and transistors' drift that were built on like calculations have missed their tests against measurements.", "cell": {"atoms": "In24 Ga24 Zn24 O96", "side_Å": 12.84, "film's_density_g/cm³": 5.84}, "site": "cell 5, site 159, an O that was chosen at random, apart from its cell's others", "charges": [{"charge": "+1", "start": {"hydrogen_is": "a hydroxyl", "hydrogen": [{"nearest_O_Å": 1.0, "next_O_Å": 1.76, "between_those_O_Å": 2.73, "nearest_O's_metals": "Ga at 1.87 Å (4 O), Zn at 2.09 Å (4 O), Zn at 2.09 Å (4 O)", "Bader_charge_e": 0.63}]}, "search": "36 relaxations at neighbouring places, 57 NEBs and 81 saddles", "hops": [{"hop": "the proton moves to another O", "saddles_on_the_way": 3, "H_moves_Å": [1.94], "film's_change": {"furthest_move": "Zn by 0.96 Å", "move_over_0.5_Å": "1 Zn", "bonds_broken": "1 Zn–O"}, "saddle": {"its_unstable_mode_moves_most": "H", "hydrogen": [{"nearest_O_Å": 1.171, "next_O_Å": 1.29, "between_those_O_Å": 2.45, "nearest_O's_metals": "Ga at 1.87 Å (4 O), Zn at 2.05 Å (4 O), Zn at 2.19 Å (4 O)", "Bader_charge_e": 0.63}], "atoms_within_3.5_Å_of_the_moving_H_xyz": "H 0.00 0.00 0.00; O -0.68 -0.94 -0.16; O 0.69 1.09 0.04; Zn 2.37 0.15 0.38; Zn -2.29 0.27 0.71; Zn 0.32 -1.96 -1.63; Zn 0.92 1.91 -1.76; O 2.13 -1.29 -1.21; In 0.26 2.02 1.97; Ga -1.73 -2.33 0.52; O 2.22 -1.39 1.48; O -1.76 1.60 1.87; O -3.25 0.18 -0.91; O -0.74 1.70 -2.92; O -2.34 -1.50 2.07; In -2.16 0.19 -2.72", "imaginary_wavenumber_cm⁻¹": 727}, "end": {"hydrogen_is": "a hydroxyl", "hydrogen": [{"nearest_O_Å": 1.0, "next_O_Å": 1.7, "between_those_O_Å": 2.7, "nearest_O's_metals": "Zn at 2.02 Å (4 O), Zn at 2.03 Å (4 O), In at 2.25 Å (5 O)", "Bader_charge_e": 0.62}]}, "end_over_the_start_eV": {"r²SCAN": 0.29, "HSE06": 0.26, "DD-PBE0": 0.25, "HISS": 0.19, "HSE06, relaxed": 0.26}, "barrier_eV": {"r²SCAN": 0.5, "HSE06": 0.51, "DD-PBE0": 0.51, "HISS": 0.51, "HSE06, relaxed": 0.52}, "barrier's_range_across_methods": {"eV": 0.01, "percent_of_their_mean": 3}, "repeats": [{"method": "Exact exchange with RPA correlation in our DFT code, on r²SCAN's orbitals, with a screening cutoff of 200 eV and at the same k-point and structures. The program warns of so coarse a mesh, but in one InGaZnO₄ cell a 2×2×2 one moved a level and two barriers by under 0.01 eV (about 1% of a barrier).", "barrier_eV": 0.61}], "zero-point_change_eV": -0.12, "other_saddles_that_slow_it": [{"over_r²SCAN's_highest_eV": {"r²SCAN": -0.19, "HSE06": -0.25, "DD-PBE0": -0.27, "HISS": -0.37}, "imaginary_wavenumber_cm⁻¹": 77, "zero-point_change_eV": 0.03, "prefactor_THz": {"100 °C": 2.0, "250 °C": 2.6, "400 °C": 3.0}}], "rates": {"100 °C": {"prefactor_THz": 930.0, "log10_of_the_rate_per_second": {"r²SCAN": 7.9, "HSE06": 8.0, "DD-PBE0": 8.0, "HISS": 8.1, "HSE06, relaxed": 7.9}, "range_in_decades": 0.2, "H's_rate_over_D's": 2.3}, "250 °C": {"prefactor_THz": 320.0, "log10_of_the_rate_per_second": {"r²SCAN": 9.2, "HSE06": 9.4, "DD-PBE0": 9.4, "HISS": 9.6, "HSE06, relaxed": 9.4}, "range_in_decades": 0.4, "H's_rate_over_D's": 1.6}, "400 °C": {"prefactor_THz": 190.0, "log10_of_the_rate_per_second": {"r²SCAN": 10.0, "HSE06": 10.2, "DD-PBE0": 10.2, "HISS": 10.4, "HSE06, relaxed": 10.1}, "range_in_decades": 0.4, "H's_rate_over_D's": 1.3}}, "notes": ["Its rates, and H's over D's (in r²SCAN), count the other saddle given too, while the barrier and the prefactor beside them are those of r²SCAN's highest alone. A height over it is from single points at both saddles, as the search left them, with spin tested only at a narrow gap. Relaxed HSE06 takes HSE06's."]}, {"hop": "the proton moves to another O", "saddles_on_the_way": 1, "H_moves_Å": [1.92], "film's_change": {"furthest_move": "Zn by 0.93 Å", "move_over_0.5_Å": "1 Zn", "bonds_broken": "1 In–O and 1 Zn–O", "bonds_made": "1 Zn–O"}, "saddle": {"its_unstable_mode_moves_most": "H", "hydrogen": [{"nearest_O_Å": 1.238, "next_O_Å": 1.26, "between_those_O_Å": 2.42, "nearest_O's_metals": "Ga at 1.86 Å (4 O), Zn at 1.98 Å (4 O), Zn at 2.10 Å (4 O)", "Bader_charge_e": 0.62}], "atoms_within_3.5_Å_of_the_moving_H_xyz": "H 0.00 0.00 0.00; O -1.21 -0.10 0.26; O 0.99 -0.23 -0.75; Zn -0.69 -1.12 -1.50; O 1.53 0.02 1.89; O -0.07 2.57 0.51; Zn -2.05 1.67 0.49; In 2.19 -1.50 0.50; Zn 1.63 1.87 1.30; Ga -2.59 -1.11 1.01; In 2.13 0.82 -2.30; O -0.99 -2.96 -1.09; O -1.76 -0.36 -2.85; Zn 0.18 3.16 -1.33; O 0.90 -3.12 1.17", "imaginary_wavenumber_cm⁻¹": 1265}, "end": {"hydrogen_is": "a hydroxyl", "hydrogen": [{"nearest_O_Å": 0.979, "next_O_Å": 2.25, "between_those_O_Å": 2.77, "nearest_O's_metals": "Zn at 2.12 Å (4 O), In at 2.21 Å (6 O), In at 2.23 Å (5 O)", "Bader_charge_e": 0.61}]}, "end_over_the_start_eV": {"r²SCAN": 0.47, "HSE06": 0.5, "DD-PBE0": 0.51, "HISS": 0.54, "HSE06, relaxed": 0.51}, "barrier_eV": {"r²SCAN": 1.05, "HSE06": 1.13, "DD-PBE0": 1.16, "HISS": 1.27, "HSE06, relaxed": 1.14}, "barrier's_range_across_methods": {"eV": 0.23, "percent_of_their_mean": 20}, "zero-point_change_eV": -0.16, "rates": {"100 °C": {"prefactor_THz": 4000.0, "log10_of_the_rate_per_second": {"r²SCAN": 1.5, "HSE06": 0.3, "DD-PBE0": 0.0, "HISS": -1.6, "HSE06, relaxed": 0.2}, "range_in_decades": 3.0, "H's_rate_over_D's": 7.2}, "250 °C": {"prefactor_THz": 650.0, "log10_of_the_rate_per_second": {"r²SCAN": 4.7, "HSE06": 3.9, "DD-PBE0": 3.7, "HISS": 2.6, "HSE06, relaxed": 3.8}, "range_in_decades": 2.2, "H's_rate_over_D's": 3.4}, "400 °C": {"prefactor_THz": 300.0, "log10_of_the_rate_per_second": {"r²SCAN": 6.6, "HSE06": 6.0, "DD-PBE0": 5.8, "HISS": 4.9, "HSE06, relaxed": 5.9}, "range_in_decades": 1.7, "H's_rate_over_D's": 2.5}}}, {"hop": "the proton moves to another O", "saddles_on_the_way": 1, "H_moves_Å": [2.32], "film's_change": {"furthest_move": "O by 0.63 Å", "move_over_0.5_Å": "1 O"}, "saddle": {"its_unstable_mode_moves_most": "H", "hydrogen": [{"nearest_O_Å": 1.192, "next_O_Å": 1.31, "between_those_O_Å": 2.43, "nearest_O's_metals": "Ga at 1.83 Å (4 O), Zn at 2.06 Å (4 O), Zn at 2.13 Å (4 O)", "Bader_charge_e": 0.6}], "atoms_within_3.5_Å_of_the_moving_H_xyz": "H 0.00 0.00 0.00; O 0.11 -0.77 -0.91; O -0.46 1.11 0.53; Zn -0.54 1.19 -1.44; Ga -1.26 -1.89 -0.49; O -1.83 -1.31 1.15; O 1.37 1.83 -1.32; In 1.18 2.40 0.82; Zn -1.87 1.06 1.87; O 2.96 -0.85 0.29; Zn 2.90 0.61 -0.96; Zn -0.63 -1.54 2.69; Zn 0.91 -1.52 -2.65; O -2.24 0.77 -2.20; O 1.55 1.39 2.58", "imaginary_wavenumber_cm⁻¹": 1116}, "end": {"hydrogen_is": "a hydroxyl", "hydrogen": [{"nearest_O_Å": 0.972, "next_O_Å": 2.3, "between_those_O_Å": 2.86, "nearest_O's_metals": "Zn at 2.02 Å (4 O), Zn at 2.02 Å (4 O), In at 2.20 Å (5 O)", "Bader_charge_e": 0.58}]}, "end_over_the_start_eV": {"r²SCAN": 0.25, "HSE06": 0.22, "DD-PBE0": 0.19, "HISS": 0.11, "HSE06, relaxed": 0.22}, "barrier_eV": {"r²SCAN": 1.05, "HSE06": 1.05, "DD-PBE0": 1.05, "HISS": 1.04, "HSE06, relaxed": 1.05}, "barrier's_range_across_methods": {"eV": 0.01, "percent_of_their_mean": 1}, "zero-point_change_eV": -0.09, "rates": {"100 °C": {"prefactor_THz": 110.0, "log10_of_the_rate_per_second": {"r²SCAN": -0.2, "HSE06": -0.1, "DD-PBE0": -0.1, "HISS": -0.1, "HSE06, relaxed": -0.2}, "range_in_decades": 0.1, "H's_rate_over_D's": 5.3}, "250 °C": {"prefactor_THz": 30.0, "log10_of_the_rate_per_second": {"r²SCAN": 3.3, "HSE06": 3.4, "DD-PBE0": 3.4, "HISS": 3.4, "HSE06, relaxed": 3.3}, "range_in_decades": 0.1, "H's_rate_over_D's": 3.0}, "400 °C": {"prefactor_THz": 17.0, "log10_of_the_rate_per_second": {"r²SCAN": 5.3, "HSE06": 5.4, "DD-PBE0": 5.4, "HISS": 5.4, "HSE06, relaxed": 5.3}, "range_in_decades": 0.1, "H's_rate_over_D's": 2.3}}}], "notes": ["It also shifts to and from a neighbouring place, over less than 0.2 eV and with too low a barrier back to count as a hop."]}, {"charge": "−1", "start": {"hydrogen_is": "H on metal", "hydrogen": [{"nearest_O_Å": 2.466, "its_metals": "In at 1.86 Å (4 O), In at 2.19 Å (5 O)", "Bader_charge_e": -0.46}]}, "search": "43 relaxations at neighbouring places, 23 NEBs and 23 saddles", "ionising": "It can give electrons to the conduction band, as it becomes a hydroxyl. In r²SCAN the lowest such way found has its top 1.19 eV over the start. That is only an upper bound, and has no rate, since the band lies well over its true edge at this k-point.", "hops": [{"hop": "H moves among the metals", "saddles_on_the_way": 3, "H_moves_Å": [6.38], "film's_change": {"furthest_move": "O by 0.95 Å", "move_over_0.5_Å": "3 O", "bonds_broken": "1 In–O and 1 Zn–O", "bonds_made": "1 In–O and 1 Ga–O"}, "saddle": {"its_unstable_mode_moves_most": "H", "hydrogen": [{"nearest_O_Å": 2.317, "its_metals": "Zn at 1.69 Å (4 O), In at 1.83 Å (4 O)", "Bader_charge_e": -0.41}], "atoms_within_3.5_Å_of_the_moving_H_xyz": "H 0.00 0.00 0.00; Zn 0.57 -0.42 -1.53; In -1.15 1.43 0.06; O 0.96 -2.06 -0.44; O -0.75 0.83 2.04; O -0.97 0.80 -2.14; Ga 0.73 -2.08 1.32; O 1.58 2.00 0.76; O 1.67 -0.77 2.25; Ga 0.98 1.36 2.52; O 2.36 0.52 -1.89; O -2.02 -1.84 -1.83; O -3.16 0.94 -0.23; Zn -2.79 -0.06 -1.82; Zn 2.99 1.72 -0.53", "imaginary_wavenumber_cm⁻¹": 106}, "end": {"hydrogen_is": "H on metal", "hydrogen": [{"nearest_O_Å": 2.414, "its_metals": "Zn at 1.76 Å (4 O), In at 1.83 Å (4 O)", "Bader_charge_e": -0.41}]}, "end_over_the_start_eV": {"r²SCAN": 0.24, "HSE06": 0.18, "DD-PBE0": 0.16, "HISS": 0.05, "HSE06, relaxed": 0.17}, "barrier_eV": {"r²SCAN": 0.48, "HSE06": 0.42, "DD-PBE0": 0.4, "HISS": 0.26, "HSE06, relaxed": 0.43}, "barrier's_range_across_methods": {"eV": 0.22, "percent_of_their_mean": 55}, "repeats": [{"method": "Exact exchange with RPA correlation in our DFT code, on r²SCAN's orbitals, with a screening cutoff of 200 eV and at the same k-point and structures. The program warns of so coarse a mesh, but in one InGaZnO₄ cell a 2×2×2 one moved a level and two barriers by under 0.01 eV (about 1% of a barrier).", "barrier_eV": 0.53}], "zero-point_change_eV": 0.04, "other_saddles_that_slow_it": [{"over_r²SCAN's_highest_eV": {"r²SCAN": -0.17, "HSE06": -0.07, "DD-PBE0": -0.05, "HISS": 0.09}, "imaginary_wavenumber_cm⁻¹": 56, "zero-point_change_eV": -0.01, "prefactor_THz": {"100 °C": 4.3, "250 °C": 4.6, "400 °C": 4.8}}], "rates": {"100 °C": {"prefactor_THz": 1.0, "log10_of_the_rate_per_second": {"HSE06": 6.3, "DD-PBE0": 6.5, "HISS": 7.8, "HSE06, relaxed": 6.2}, "range_in_decades": 1.6, "H's_rate_over_D's": 0.9}, "250 °C": {"prefactor_THz": 1.5, "log10_of_the_rate_per_second": {"HSE06": 8.1, "DD-PBE0": 8.2, "HISS": 9.1, "HSE06, relaxed": 8.0}, "range_in_decades": 1.1, "H's_rate_over_D's": 1.0}, "400 °C": {"prefactor_THz": 1.8, "log10_of_the_rate_per_second": {"HSE06": 9.0, "DD-PBE0": 9.2, "HISS": 9.9, "HSE06, relaxed": 9.0}, "range_in_decades": 0.9, "H's_rate_over_D's": 1.0}}, "notes": ["At the saddle, in r²SCAN, the highest filled level lies over the conduction edge or within 0.3 eV of it, so in a larger cell the band may take its electrons.", "Its rates, and H's over D's (in r²SCAN), count the other saddle given too, while the barrier and the prefactor beside them are those of r²SCAN's highest alone. A height over it is from single points at both saddles, as the search left them, with spin tested only at a narrow gap. Relaxed HSE06 takes HSE06's."]}, {"hop": "H moves among the metals", "saddles_on_the_way": 3, "H_moves_Å": [5.48], "film's_change": {"furthest_move": "O by 1.13 Å", "move_over_0.5_Å": "2 O", "bonds_broken": "1 In–O and 1 Zn–O", "bonds_made": "1 In–O"}, "saddle": {"its_unstable_mode_moves_most": "H", "hydrogen": [{"nearest_O_Å": 2.343, "its_metals": "In at 1.94 Å (5 O), In at 2.08 Å (4 O)", "Bader_charge_e": -0.44}], "atoms_within_3.5_Å_of_the_moving_H_xyz": "H 0.00 0.00 0.00; In 1.48 0.35 -1.21; In 0.44 -1.65 1.17; O 0.37 -2.15 -0.85; O 1.25 2.02 0.21; Ga 0.73 1.58 1.86; Ga -1.39 -1.83 -1.26; O 1.41 -0.16 2.29; O -2.70 -0.99 -0.21; O -1.97 1.79 -1.32; O 3.07 -0.50 -0.04; O -0.82 1.11 2.81; O 0.67 1.81 -2.55; O -1.44 -2.46 1.60; Zn -1.17 1.08 -2.92; O -1.51 -0.89 -2.84; Ga -3.28 0.70 -0.75", "imaginary_wavenumber_cm⁻¹": 123}, "end": {"hydrogen_is": "H on metal", "hydrogen": [{"nearest_O_Å": 2.335, "its_metals": "Zn at 1.71 Å (4 O), In at 1.94 Å (6 O)", "Bader_charge_e": -0.42}]}, "end_over_the_start_eV": {"r²SCAN": 0.13, "HSE06": 0.07, "DD-PBE0": 0.05, "HISS": -0.05, "HSE06, relaxed": 0.06}, "barrier_eV": {"r²SCAN": 0.82, "HSE06": 0.84, "DD-PBE0": 0.85, "HISS": 0.92, "HSE06, relaxed": 0.84}, "barrier's_range_across_methods": {"eV": 0.1, "percent_of_their_mean": 12}, "zero-point_change_eV": -0.04, "other_saddles_that_slow_it": [{"over_r²SCAN's_highest_eV": {"r²SCAN": -0.05, "HSE06": -0.1, "DD-PBE0": -0.11, "HISS": -0.16}, "imaginary_wavenumber_cm⁻¹": 78, "zero-point_change_eV": -0.02, "prefactor_THz": {"100 °C": 13.0, "250 °C": 14.0, "400 °C": 14.0}}], "rates": {"100 °C": {"prefactor_THz": 24.0, "log10_of_the_rate_per_second": {"r²SCAN": 2.2, "HSE06": 2.0, "DD-PBE0": 1.9, "HISS": 1.0, "HSE06, relaxed": 2.0}, "range_in_decades": 1.2, "H's_rate_over_D's": 1.1}, "250 °C": {"prefactor_THz": 21.0, "log10_of_the_rate_per_second": {"r²SCAN": 5.2, "HSE06": 5.2, "DD-PBE0": 5.1, "HISS": 4.4, "HSE06, relaxed": 5.1}, "range_in_decades": 0.8, "H's_rate_over_D's": 1.1}, "400 °C": {"prefactor_THz": 19.0, "log10_of_the_rate_per_second": {"r²SCAN": 6.9, "HSE06": 6.9, "DD-PBE0": 6.8, "HISS": 6.4, "HSE06, relaxed": 6.9}, "range_in_decades": 0.6, "H's_rate_over_D's": 1.1}}, "notes": ["Its rates, and H's over D's (in r²SCAN), count the other saddle given too, while the barrier and the prefactor beside them are those of r²SCAN's highest alone. A height over it is from single points at both saddles, as the search left them, with spin tested only at a narrow gap. Relaxed HSE06 takes HSE06's."]}], "notes": ["It also shifts to and from a neighbouring place, over less than 0.2 eV and with too low a barrier back to count as a hop."]}], "note_on_the_runs": "A run of rough relaxations has up to four, with the time of all and the steps of the longest.", "run_times": ["rough r²SCAN relaxations of a search, in our DFT code, 22 runs (169 atoms): 98 to 433 s each on 8 vCPUs (AMD EPYC, Intel Xeon).", "rough r²SCAN bands, with their saddles and descents, in our DFT code, 80 runs (169 atoms): 138 to 1,599 s each on 8 vCPUs (AMD EPYC, Intel Xeon).", "r²SCAN saddle search and single point, in our DFT code, 6 runs (169 atoms): 277 to 514 s each on 8 vCPUs (AMD EPYC, Intel Xeon).", "single points in HSE06, DD-PBE0, HISS, with the search for lower states, in our DFT code, 10 runs (169 atoms): 37 to 94 s each on one H200.", "HSE06 saddle search and single point, in our DFT code, 5 runs (169 atoms): 28 to 64 s each on one H200.", "r²SCAN relaxation and single point, in our DFT code, 5 runs (169 atoms): 216 to 365 s each on 8 vCPUs (AMD EPYC).", "HSE06 relaxation and single point, in our DFT code, 5 runs (169 atoms): 20 to 26 s each on one H200.", "the whole cell's rough r²SCAN force constants, by finite differences, in our DFT code, 7 runs (169 atoms): 176 to 231 s each on one H200.", "single point with r²SCAN, then the RPA, in our DFT code (169 atoms): 93 s on one H100.", "single point with r²SCAN, then the RPA, in our DFT code, 3 runs (169 atoms): 85 to 90 s each on one H200.", "the whole cell's rough r²SCAN force constants, by finite differences, in our DFT code, 3 runs (169 atoms): 185 to 237 s each on one H100.", "single points in r²SCAN, HSE06, DD-PBE0, HISS, with the search for lower states, in our DFT code, 7 runs (169 atoms): 42 to 112 s each on one H100."]}